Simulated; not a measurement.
{"formula": "Fe2Pd9Ag", "space_group": "P4/mmm", "property": "Bader charges", "method": {"name": "r²SCAN, with Bader's analysis of the density", "program": "our DFT code", "known_error": "In our tests on over 100 crystals, our DFT code's and VASP's mean charges of an element differed by 0.01 e in the median, and by about 0.3 e at most, in perchlorates, where our DFT code's match a calculation with all the electrons."}, "notes": ["Sites are numbered by element in the order of the structure's list, and are given only where an element's atoms differ by 0.05 e or more.", "A Bader charge is not an oxidation state: in a salt it's usually smaller, and in an alloy it also counts how the atoms share the space.", "Our own script averages the atoms' charges, and gives any maximum of the density on a bond between two like atoms of a non-metal or metalloid to those atoms.", "Electrons between the atoms, as in an electride, count as an atom's unless the density has a maximum there.", "The remaining notes are on the crystal's structure and ground state.", "r²SCAN puts the magnetic metals Cr, Fe and Co too low in energy beside many of their compounds, so one that has been made can seem unstable, most of all where that element is among its competing phases.", "r²SCAN can give a metal moments that are too large, or that the real one lacks, and can choose the wrong order."], "values": {"mean_charges_e": {"Fe": 0.86, "Pd": -0.21, "Ag": 0.13}, "charges_of_unlike_sites_e": {"Pd1": -0.1, "Pd2": -0.27, "Pd3": -0.24, "Pd4": -0.18}, "mean_basin_volumes_Å3": {"Fe": 10.7, "Pd": 15.6, "Ag": 15.1}}, "structure": {"cell": {"a": 3.902, "c": 11.626}, "sites": [["Fe", "2g", 0, 0, 0.3324], ["Pd", "1c", 0.5, 0.5, 0], ["Pd", "2e", 0, 0.5, 0.5], ["Pd", "2h", 0.5, 0.5, 0.3379], ["Pd", "4i", 0, 0.5, 0.1764], ["Ag", "1a", 0, 0, 0]], "relaxed_in": "r²SCAN", "starting_structure": "a calculated one from the Alexandria database"}, "ground_state": {"method": "r²SCAN", "program": "our DFT code", "energy_above_hull_meV_per_atom": 18, "magnetic_order": "ferromagnetic"}, "run_times": {"this_property": ["Our DFT code, r²SCAN single point with Bader charges (12 atoms, 648 k-points, spin-polarised): 41 s on 16 vCPUs (AMD EPYC)."]}}